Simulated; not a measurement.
{"material": "amorphous Hf₆₄Al₃₆ oxynitride with 21% N", "nominal_atomic_percent": {"Al": 13.6, "Hf": 24.18, "N": 13.07, "O": 49.16}, "how_its_cells_were_made": "The learned potential PET-MAD-S 1.6 cooled 6 melts of about 99 atoms (starting temperature 4100 to 4400 K) at 89 to 280 K/ps, with its pressure corrected to DFT's, to 45% of their starting temperature, and then to 300 K in a few ps. VASP, in r²SCAN+rVV10 without spin, then relaxed each glass's atoms and volume at 0 K. Springs kept the hot anions from pairing. So fast a quench leaves more disorder than a real glass has, and the composition may really crystallise or unmix.", "cell": "Number 2 of 6. One cell's values scatter about the glass's.", "atoms_in_the_cell": {"Al": 13, "Hf": 24, "N": 13, "O": 48}, "structure": {"method": "A learned potential's quench, last relaxed in r²SCAN+rVV10 by our DFT code.", "cubic_cell_side_angstrom": 10.446, "positions_angstrom": {"Al": [[8.74, 0.96, 0.54], [6.83, 9.13, 0.76], [4.92, 2.99, 4.39], [4.61, 9.5, 5.73], [9.26, 5.15, 5.34], [2.88, 3.08, 0.37], [7.54, 9.38, 5.49], [7.33, 7.15, 4.09], [0.67, 1.33, 2.19], [9.78, 8.53, 10.31], [2.57, 1.12, 4.68], [1.16, 0.68, 9.66], [9.89, 9.87, 7.41]], "Hf": [[4.64, 6.18, 5.02], [7.27, 7.41, 7.71], [7.61, 0.92, 3.31], [2.36, 9.08, 1.92], [4.99, 6.12, 1.78], [3.33, 1.78, 7.64], [9.0, 2.54, 8.29], [6.63, 0.19, 8.19], [6.46, 3.71, 6.72], [2.19, 6.5, 0.16], [7.49, 3.95, 2.92], [4.58, 0.94, 2.29], [1.72, 4.37, 6.58], [7.87, 6.12, 0.3], [4.54, 5.47, 8.73], [9.96, 5.79, 8.31], [10.1, 2.21, 5.28], [10.12, 9.71, 3.91], [4.03, 9.27, 9.21], [2.1, 4.13, 3.37], [10.12, 6.48, 2.86], [10.3, 3.75, 0.48], [6.26, 2.92, 0.11], [1.52, 7.6, 5.47]], "N": [[9.44, 0.45, 2.26], [3.52, 7.21, 9.2], [8.89, 7.26, 9.21], [1.43, 2.99, 1.63], [6.05, 2.24, 3.19], [0.85, 1.0, 4.04], [10.07, 1.87, 10.01], [8.08, 9.34, 7.27], [3.36, 2.44, 3.67], [1.06, 8.27, 3.42], [0.48, 4.07, 4.74], [8.3, 5.67, 3.83], [6.4, 4.7, 1.17]], "O": [[3.3, 10.23, 3.36], [3.57, 4.8, 0.2], [9.21, 7.42, 1.34], [7.9, 2.43, 1.34], [8.69, 4.36, 9.45], [8.53, 6.02, 6.86], [2.49, 10.4, 8.57], [6.55, 7.45, 1.18], [8.42, 9.65, 0.22], [0.03, 9.73, 9.07], [4.87, 2.65, 6.17], [6.37, 6.35, 9.21], [5.37, 5.66, 6.87], [0.77, 5.21, 9.9], [8.75, 2.64, 3.77], [4.02, 5.09, 3.21], [7.26, 1.9, 7.28], [7.5, 1.43, 9.64], [10.36, 6.58, 4.94], [5.92, 3.77, 8.77], [8.48, 3.64, 6.15], [2.68, 5.59, 5.22], [10.0, 1.21, 7.16], [6.38, 10.36, 1.94], [3.44, 0.33, 6.01], [8.66, 0.39, 5.02], [1.89, 2.33, 6.2], [8.3, 8.62, 3.95], [6.09, 9.26, 9.65], [3.96, 9.86, 0.75], [3.67, 7.99, 5.36], [6.03, 4.41, 4.72], [1.33, 5.62, 2.12], [6.06, 10.16, 4.9], [0.38, 9.16, 6.04], [1.48, 0.27, 1.01], [0.07, 3.86, 7.62], [1.08, 8.13, 0.43], [6.71, 7.63, 5.69], [1.11, 6.36, 7.22], [5.22, 9.15, 7.38], [3.38, 7.34, 1.61], [2.25, 2.24, 9.42], [5.68, 6.97, 3.47], [4.44, 2.29, 0.76], [9.11, 4.85, 1.63], [4.87, 1.03, 8.64], [3.27, 4.07, 7.83]]}}, "density": {"method": "The volume that VASP's r²SCAN+rVV10 gave after the learned potential's quench.", "known_error": "It was 4% from the measured density (root mean square) in 45 oxide glasses and dense films.", "g_per_cm3": 8.14}, "thermal_conductivity": {"method": "Calculated by the harmonic theory of Allen and Feldman, in r²SCAN+rVV10 without spin, by our plane-wave PAW DFT code. That relaxed the cell's atoms again at its volume, to 0.003 eV/Å, and found its force constants by perturbation theory, at 500 eV and Γ. They were interpolated to 4×4×4 wavevectors, with the long-ranged forces of the Born charges. A mode's diffusivity sums its couplings to the others by the heat flux, and we gave that sum's delta function a Gaussian's standard deviation of 1.3 meV, which is four spacings of the lower half of the modes. The modes have Bose–Einstein statistics, and the structure is frozen at every temperature. Anharmonicity, the long free paths of sound waves, any electrons' heat and a film's interfaces are left out.", "known_error": "It usually reads low, and it failed its check on films. For about 55 bulk oxide glasses at room temperature, it gave a median 0.8 of the measured value, and 0.65 to 1.1 for eight in ten. About a quarter of those were measured as diffusivities, which we multiplied by our own heat capacities. For 19 oxide and nitride films the median was 0.8 too, but that range was 0.5 to 1.6, and it predicted the changes between one laboratory's films no better than assuming none. In–Zn and In–Ga–Zn oxides read 0.45 to 0.75, and no oxide of Hf or Zr could be checked. Other temperatures are nearly unchecked, and the cold values can be much lower still, as Si₃N₄'s was at 100 K.", "at_300_k_w_per_m_k": 0.846, "along_x_y_and_z_at_300_k_w_per_m_k": [0.864, 0.821, 0.853], "by_temperature_w_per_m_k": {"100 K": 0.38, "150 K": 0.543, "200 K": 0.673, "250 K": 0.772, "300 K": 0.846, "400 K": 0.941, "500 K": 0.996, "600 K": 1.03}}, "dielectric_response": {"method": "Perturbation theory in r²SCAN+rVV10 by our DFT code, on a shifted 2×2×2 mesh, with the ions' part from the harmonic modes at Γ. One soft mode can dominate that part in a cell.", "known_error": "These weren't themselves checked against measurements. In 356 oxide cells both constants were a median 2% above those of a method in VASP, whose static constant erred by about 25% against measured oxides. That one was 1.6 to 1.8 times too high for five of nine films with much La or Zr, and only 0.4 to 0.6 of the four highest measured constants, those of Nb₂O₅, SrTa₂O₆, LaLuO₃ and a bismuth borate.", "electronic_dielectric_constant": 4.58, "static_dielectric_constant": 19.4, "mean_born_charges_e": {"Al": 2.98, "Hf": 4.86, "N": -2.94, "O": -2.44}}, "notes_on_the_results": {"remarks": ["1 of the 6 melts showed Bragg peaks at first, and ended amorphous only when cooled again, faster."]}, "run_times": ["r²SCAN+rVV10 relaxation, perturbation theory with a field and Allen–Feldman sums in our DFT code (98 atoms): 763 s on 16 vCPUs (AMD EPYC)."]}